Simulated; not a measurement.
{"formula": "I2BrCl", "space_group": "Cmc2_1", "property": "relaxed structure and formation energy", "method": {"name": "r²SCAN+rVV10", "program": "dft", "known_error": "On crystals of molecules or chains in our tests, it missed measured formation enthalpies by 0.07 eV per atom and volumes by 3% on average. Its competing phases and elements may have used any of our builds. Put on one zero, their energies agreed within 0.13 meV per atom in nine of ten, but about one magnetic run in fifty ended in another state."}, "notes": ["The values with spin–orbit coupling rest on a further run, with no atom moved. All the others leave it out.", "The hull is built from a list of measured and predicted phases of these elements, in the same method. Most of those were relaxed by a learned potential and then loosely by DFT, which in a few left the potential's cell as it was.", "A label such as I1 counts that element's sites, in the structure's order.", "The formation energy is relative to solid I₂, solid Br₂ and Cl₂ molecules.", "The gap of a halide in r²SCAN+rVV10 is typically 25 to 35% too narrow, by our tests.", "With spin–orbit coupling a gap in r²SCAN+rVV10 is usually too narrow, so it needn't be nearer the real one than the gap without."], "caution": "Some of these results are doubtful; see the notes after them.", "values": {"formation_energy_eV_per_atom": -0.122, "energy_above_hull_meV_per_atom": 38, "cohesive_energy_eV_per_atom": 1.55, "band_gap_eV": 1.91, "gap_is_direct": false, "least_direct_gap_eV": 2.07, "density_g_per_cm3": 3.99, "volume_Å3_per_atom": 38.44, "magnetic_order": "none", "formation_energy_with_spin_orbit_eV_per_atom": -0.127, "band_gap_with_spin_orbit_eV": 1.74, "least_direct_gap_with_spin_orbit_eV": 1.99, "dimensions_of_bonding": 1, "is_polar": true, "nearest_neighbours_Å": {"I–Cl": 2.41, "I–Br": 2.74}, "neighbours": {"I1": "1 Br at 2.74 Å and 1 I at 2.89 Å (Br–I–I 170°)", "I2": "1 Cl at 2.41 Å, 1 Br at 2.88 Å and 1 I at 2.89 Å", "Br": "2 I at 2.74 and 2.88 Å (83° apart)", "Cl": "1 I at 2.41 Å"}, "lowest_mixture_of_other_formulas": [{"formula": "IBr", "space_group": "Cmcm", "share_of_atoms": 0.5, "formation_energy_eV_per_atom": -0.07, "structure_is_from": "the Materials Project"}, {"formula": "ICl", "space_group": "P2_1/c", "share_of_atoms": 0.5, "formation_energy_eV_per_atom": -0.251, "structure_is_from": "the Materials Project"}], "energy_above_that_mixture_meV_per_atom": 38}, "structure": {"cell": {"a": 7.145, "b": 8.665, "c": 9.933}, "sites": [["I", "4a", 0, 0.1913, 0], ["I", "4a", 0, 0.1631, 0.2897], ["Br", "4a", 0, 0.1612, 0.7255], ["Cl", "4a", 0, 0.4334, 0.3467]], "relaxed_in": "r²SCAN+rVV10", "before_relaxation": {"source": "a calculated one, made by putting other elements into a structure from the Materials Project or the Crystallography Open Database and relaxing it with the learned potential PET-OMat", "space_group": "Cmc2_1", "cell": {"a": 8.868, "b": 10.065, "c": 11.018}, "sites": [["I", "4a", 0, 0.1506, 0], ["I", "4a", 0, 0.1677, 0.2672], ["Br", "4a", 0, 0.1202, 0.7553], ["Cl", "4a", 0, 0.4067, 0.2873]]}}, "notes_on_the_results": {"notes": ["DFT reaches this structure both by itself and after a learned potential has taken the relaxation's first steps. No distortion of lower symmetry was looked for, except any that an order of spins or orbitals brings, so the crystal may be unstable against one.", "The crystal's relaxation moved far from the starting structure.", "The strongest bonds, judged by their lengths, form chains, and the shortest contact between those is I–Cl at 3.59 Å.", "Another structure of this formula, one from Alexandria in space group P3_121, lies 4 meV per atom below the crystal, which counts as a tie, and its volume is about 6% smaller.", "No moments survive from a start with parallel spins.", "The band gap is indirect, from a point near k = (0.83, 0, 0) to a point near k = (0.04, 0.29, 0.39). The least direct gap lies at the zone-boundary point k = (0, 1, 0.5). Here k is in the reciprocal axes of the conventional cell."]}, "run_times": {"relaxation_and_ground_state": ["r²SCAN+rVV10 single point, 3 runs (8 atoms): from 9 s (18 k-points) to 21 s (18 k-points, spin-polarised) on 4 vCPUs (Intel Xeon), summing to 45 s.", "r²SCAN+rVV10 relaxation, 4 runs (8 atoms): from 12 s (32 k-points, 2 steps) to 35 s (32 k-points, 11 steps) on 4 vCPUs (Intel Xeon), summing to 94 s.", "r²SCAN+rVV10 relaxation (8 atoms, 144 k-points, 2 steps): 6 s on 16 vCPUs (AMD EPYC).", "r²SCAN+rVV10 single point with band energies (8 atoms, 32 k-points, bands at 60 k-points): 6 s on 16 vCPUs (AMD EPYC).", "r²SCAN+rVV10 single point with band energies (8 atoms, 32 k-points, bands at 39 k-points): 21 s on 4 vCPUs (Intel Xeon).", "r²SCAN+rVV10+SOC single point with band energies, 2 runs (8 atoms, 18 k-points): 7 s (bands at 14 k-points) and 20 s (with a search for the band edges over many further k-points) on 16 vCPUs.", "Together these used 21 vCPU-minutes."]}}